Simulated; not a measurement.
{"formula": "In2Se3", "space_group": "I4_1md", "property": "orbital make-up of the electronic states", "method": {"name": "r²SCAN+rVV10, with Löwdin's projections of the states", "program": "our DFT code", "known_error": "In our tests on 61 crystals, our DFT code and VASP agreed within 0.05 eV on a centre and 1 point on a share nine times in ten, but another choice of orbitals often changes a share by 10 to 60% of itself, and typically moves a centre by 0.1 eV, or by 0.3 for an early metal's d and 0.7 for a metal's p."}, "notes": ["Our DFT code projects the states on free atoms' orbitals, made orthogonal by Löwdin's method, and our own script averages over energy, so counts and shares are approximate.", "A shell's centre is the mean energy of the middle 80% of its filled states, over all its element's atoms, and its marks are the means around their 10% and 90% points. Its count includes its share of the bonds, so a formally empty shell has one too.", "Energies are from the valence-band top, and states are counted down to −17 eV. A shell may have gaps between its marks, so its centre is a mean and needn't be a level. Weight in a distant band can pull a mark far out, and the centre too.", "The shares of the highest filled and the lowest empty state are means over any states that are degenerate with them. Those within 0.3 eV can differ, since a flatter band nearby can outweigh that state.", "The rest of the states lies in shells that aren't named, such as most elements' outer s, or in no orbital, as between the atoms.", "These states are calculated without spin–orbit coupling, which would split In 5p and Se 4p.", "The remaining notes are on the crystal's structure and ground state.", "The gap in r²SCAN+rVV10 is typically 20 to 30% too narrow, by our tests."], "caution": "The crystal's structure or ground state is in some doubt; see the notes after the results.", "structure": {"cell": {"a": 7.512, "c": 11.767}, "sites": [["In", "8b", 0, 0.2358, 0], ["Se", "4a", 0, 0, 0.616], ["Se", "8b", 0, 0.2417, 0.2204]], "relaxed_in": "r²SCAN+rVV10", "starting_structure": "a calculated one from the Alexandria database"}, "values": {"filled_shells": {"In 5s": {"electrons_per_atom": 1.0, "centre_eV": -5.58, "lower_mark_eV": -12.0, "upper_mark_eV": -3.6}, "In 5p": {"electrons_per_atom": 1.6, "centre_eV": null, "lower_mark_eV": null, "upper_mark_eV": -1.3}, "Se 4p": {"electrons_per_atom": 4.5, "centre_eV": -1.92, "lower_mark_eV": -4.7, "upper_mark_eV": -0.5}}, "shares_within_0.3_eV_of_the_valence_band_top_percent": {"Se 4p": 97, "In 5p": 1, "the rest": 2}, "shares_within_0.3_eV_of_the_conduction_band_bottom_percent": {"In 5s": 43, "Se 4p": 42, "In 5p": 3, "the rest": 13}, "shares_of_the_highest_filled_state_percent": {"Se 4p": 97, "the rest": 2}, "shares_of_the_lowest_empty_state_percent": {"In 5s": 46, "Se 4p": 39, "the rest": 14}}, "ground_state": {"method": "r²SCAN+rVV10", "program": "our DFT code", "energy_above_hull_meV_per_atom": 46, "magnetic_order": "none"}, "notes_on_the_results": {"notes": ["Part of In 5p lies far down, among the s bands, which pull its lower mark down to −12.4 eV, and can pull its centre too, which comes out at −4.82 eV, so neither is given as a value.", "The remaining notes are on the crystal's structure and ground state.", "The crystal lies 46 meV per atom above another structure of this formula, one built by analogy with a form of In₂S₃, in space group I4_1/amd.", "Another structure of this formula, a measured one (COD 2106380) in space group P6_1, lies 42 meV per atom below the crystal."]}, "run_times": {"this_property": ["Our DFT code, r²SCAN+rVV10 single point with density of states (10 atoms, 5×5×5 k-mesh, 10×10×10 k-mesh for the density of states): 32 s on 16 vCPUs (AMD EPYC)."]}}